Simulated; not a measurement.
{"formula": "HfNI", "space_group": "Pmmn", "property": "spin–orbit splittings at the band edges", "method": {"name": "r²SCAN with spin–orbit coupling", "program": "dft", "known_error": "In our tests on 11 semiconductors with no atom heavier than tellurium, r²SCAN's split-off energies were typically 5% under the measured ones (in Carrier and Wei, arXiv:cond-mat/0403409), while its gaps are usually too narrow, and its spin splittings have had only one test against measurement (Sakano et al., arXiv:1205.3005)."}, "notes": ["The bands, and so the gap, were made self-consistent with spin–orbit coupling, with no atom moved.", "The crystal has an inversion, which with time reversal keeps every level twofold, so no band's spins are split.", "The remaining notes are on the crystal's structure and ground state.", "The gap in r²SCAN+rVV10 is typically 20 to 30% too narrow, by our tests."], "caution": "The crystal's structure or ground state is in some doubt; see the notes after the results.", "values": {"r²SCAN_gap_without_the_coupling_eV": 2.07, "r²SCAN_gap_with_the_coupling_eV": 1.98, "valence_top_at": "Γ", "conduction_bottom_at": "Γ", "valence_spin_splitting_meV": 0, "valence_spin_splitting_coefficient_α_eV_Å": 0, "conduction_spin_splitting_meV": 0, "conduction_spin_splitting_coefficient_α_eV_Å": 0}, "structure": {"origin_choice": 2, "cell": {"a": 3.699, "b": 4.093, "c": 9.407}, "sites": [["Hf", "2a", 0.25, 0.25, 0.0886], ["N", "2b", 0.25, 0.75, 0.0273], ["I", "2b", 0.25, 0.75, 0.6688]], "relaxed_in": "r²SCAN+rVV10", "starting_structure": "a calculated one from the Open Quantum Materials Database"}, "ground_state": {"method": "r²SCAN+rVV10", "program": "dft", "energy_above_hull_meV_per_atom": 0, "magnetic_order": "none"}, "notes_on_the_results": {"notes": ["Without the coupling, neither edge is a threefold level that lies clear of the other bands, so no split-off energy is given.", "The remaining notes are on the crystal's structure and ground state.", "Learned potentials relaxed some other structures of this formula and put them higher, and DFT didn't calculate them, so one may still be lower."]}, "run_times": {"this_property": ["r²SCAN single point, 2 runs (6 atoms): 6 s (60 k-points) and 19 s (240 k-points) on 4 vCPUs (Intel Xeon).", "r²SCAN single point with band energies, 2 runs (6 atoms, 60 k-points): 8 s (bands at 4 k-points) and 10 s (bands at 102 k-points) on 4 vCPUs (Intel Xeon).", "r²SCAN+SOC single point with band energies (6 atoms, 60 k-points, with a search for the band edges over many further k-points): 10 s on 16 vCPUs (Intel Xeon).", "Together these used 5.5 vCPU-minutes."]}}